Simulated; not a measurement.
{"formula": "Na4Al3Ge3O12Cl", "space_group": "P-43n", "property": "piezoelectric response", "method": {"name": "r²SCAN, from the Berry phases and stresses of strained cells, the Born charges and the vibrations at Γ, at 0 K", "program": "dft", "known_error": "In our tests of r²SCAN on three crystals like wurtzite, d₃₃ was 2 to 20% from the measured one, and a soft crystal's coefficients, or those whose electrons' and atoms' parts largely cancel, can be much further off."}, "notes": ["The coefficients are the independent ones of one domain, in Voigt's notation, with x along a and y in the plane of a and b. e is for a held strain, and d for a free crystal. Both change sign in the inverted crystal.", "The remaining notes are on the crystal's structure and ground state.", "The gap in r²SCAN is typically 20 to 30% too narrow, by our tests."], "structure": {"cell": {"a": 9.031}, "sites": [["Na", "8e", 0.1729, 0.1729, 0.1729], ["Al", "6c", 0.25, 0.5, 0], ["Ge", "6d", 0.25, 0, 0.5], ["O", "24i", 0.0746, 0.3572, 0.6434], ["Cl", "2a", 0, 0, 0]], "relaxed_in": "r²SCAN", "starting_structure": "a measured one from the Crystallography Open Database"}, "values": {"largest_longitudinal_e_C_per_m2": 0.24, "largest_longitudinal_d_pC_per_N": 3.9, "largest_shear_d_pC_per_N": 6.7, "size_of_hydrostatic_d_pC_per_N": 0.0, "largest_longitudinal_g_mV_m_per_N": 84.6, "largest_thickness_coupling_k2_percent": 1.3, "largest_shear_thickness_coupling_k2_percent": 3.0, "largest_clamped_film_e31f_C_per_m2": 0.21, "largest_harvesting_figure_GPa": 0.99, "e_C_per_m2": {"e14": 0.21}, "d_pC_per_N": {"d14": 6.7}, "elastic_constants_GPa": {"C11": 80.7, "C12": 44.3, "C44": 31.1}}, "ground_state": {"method": "r²SCAN", "program": "dft", "energy_above_hull_meV_per_atom": 0, "magnetic_order": "none"}, "notes_on_the_results": {"notes": ["The longitudinal e is largest in size along [111], at +0.24 C/m². Of that, −0.17 comes from the electrons with the atoms held, and +0.41 from the atoms' shifts, to which the vibration at 845 cm⁻¹ (82% O and 12% Al, by kinetic energy) gives +0.34.", "A plate's most nearly longitudinal thickness vibration has a coupling k² of up to 1.3%, with the plate's normal along [111]. Along it, the static permittivity with the cell held is 5.0, and the stiffness against stretching is 98 GPa. A shear thickness vibration's k² is up to 3.0%, with the normal along [110]. Its motion is along (x, y, z) = (0.00, 0.00, 1.00), with an e of 0.21 C/m² in size and a stiffness at zero field of 31.1 GPa. The static permittivity along that normal is 5.0.", "In a film that its substrate holds in the plane, the transverse coefficient e₃₁,f, which is the charge on its faces for a stretch in the plane, is up to 0.21 C/m² in size, with the film's normal along (x, y, z) = (0.54, 0.54, 0.65). With that normal, e₃₁,f is −0.21 C/m² for a stretch along (x, y, z) = (0.71, −0.71, 0.00), against −0.19 for one across that. Of the −0.21, +0.15 comes from the electrons with the atoms held, and −0.36 from the atoms' shifts, to which the vibration at 845 cm⁻¹ (82% O and 12% Al, by kinetic energy) gives −0.30. The harvesting figure e₃₁,f²/ε is up to 0.99 GPa, with the normal along (x, y, z) = (0.54, 0.54, 0.65), where the film's relative permittivity is 5.1.", "In size, the largest longitudinal d is 3.9 pC/N, along [111]. The largest voltage coefficient g of a plate with electrodes on its faces, which is d over the free crystal's permittivity, both along its normal, is 84.6 mV m/N, along [111]. The largest shear coefficient of any cut is 6.7 pC/N in size, with the field along [001], and the shear in the plane normal to the field. The crystal isn't polar, so an equal pressure on all sides gives no polarisation."]}, "run_times": {"this_property": ["r²SCAN DFPT Γ-point phonons, permittivity and Born charges with their ground state (46 atoms, 3×3×3 k-mesh, further k-points of its own for the field's response): 4.1 min on 16 vCPUs (Intel Xeon).", "r²SCAN single point with Berry-phase polarisation (46 atoms, 3×3×3 k-mesh): 35 s on 4 vCPUs (Intel Xeon).", "r²SCAN single point with Berry-phase polarisation, 2 runs (46 atoms, 3×3×3 k-mesh): 11 to 15 s each on 16 vCPUs.", "Together these used 75 vCPU-minutes."]}}